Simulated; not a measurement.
{"formula": "Ag2TeO3", "space_group": "P2_1/c", "property": "surface energy and band edges", "of": {"face": "(0 1 1)", "termination": "O, with Te at 0.32 Å beneath it as cut"}, "method": {"name": "r²SCAN on a slab, with HSE06 for the band edges that are marked so", "program": "dft", "known_error": "In our tests on ten faces, ionisation energies were on average 0.4 eV off in HSE06 and 0.8 in r²SCAN, and up to 1.1 and 1.7 too low (MgO), and seven faces' affinities 0.3 and 0.4 eV off on average, and up to 0.9 and 1.2; the surface energy is untested."}, "notes": ["The band edges are the crystal's own, and leave out the face's states in the gap.", "The cut isn't flat, but goes round some atoms.", "The cut breaks 12.9 Ag–O (2.38 to 2.72 Å) and 3.2 Te–O (1.89 Å) bonds per nm², for the two new faces together.", "The slab is bare and stoichiometric. A learned potential (PET-OMat) chose its cut and starting positions, from which r²SCAN relaxed it, with its middle held. A reconstruction may have been missed.", "The values leave out spin–orbit coupling.", "The remaining notes are on the crystal's structure and ground state.", "r²SCAN puts Cu's and Ag's filled d levels too high, so such a compound's gap is typically 0.8 to 1.5 eV too narrow, and can close."], "caution": "Some of these results are doubtful; see the notes after them.", "structure": {"cell": {"a": 4.912, "b": 10.467, "c": 7.149, "beta": 93.43}, "sites": [["Ag", "4e", 0.2635, 0.0737, 0.3861], ["Ag", "4e", 0.2625, 0.7521, 0.8867], ["Te", "4e", 0.2427, 0.0978, 0.8642], ["O", "4e", 0.1409, 0.611, 0.6277], ["O", "4e", 0.2424, 0.531, 0.1799], ["O", "4e", 0.2753, 0.2377, 0.6997]], "relaxed_in": "r²SCAN", "starting_structure": "a measured one from the Crystallography Open Database", "slab": {"atoms": 72, "thickness_A": 17.7, "surface_cell": {"a": 4.91, "b": 12.68, "gamma": 91.9}}}, "values": {"surface_energy_J_per_m2": 0.27, "ionisation_energy_eV": 5.06, "electron_affinity_eV": 3.03, "ionisation_energy_hse06_eV": 5.79, "electron_affinity_hse06_eV": 2.67, "gap_at_face_eV": 1.91, "filled_surface_states_above_valence_top_eV": 0.13, "tensile_surface_stress_averaged_over_directions_N_per_m": 0.7, "outer_atoms_move_out_from_slab_middle_A": {"O": -2.05}}, "ground_state": {"method": "r²SCAN", "program": "dft", "energy_above_hull_meV_per_atom": 32, "magnetic_order": "none"}, "notes_on_the_results": {"notes": ["Relaxing forms new Te–O bonds of 1.88 Å in place of severed ones.", "It moves O atoms by up to 3.0 Å, so the values are of a face that has rearranged, and may no longer end as it was cut.", "Another cut of this face, which the learned potential puts about as low or lower, wasn't calculated to the end or failed a check."]}, "run_times": {"this_property": ["The learned potential PET-OMat, first guess at the structure, which DFT may not use (24 atoms): 12 s on 4 vCPUs (AMD EPYC).", "The learned potential PET-OMat, screening and relaxations of candidate slabs, 3 runs (at most 128 atoms): from 3.6 min (1 face) to 16 min (16 faces) on 16 vCPUs, summing to 24 min.", "r²SCAN relaxation in a fixed cell (72 atoms, 6 k-points, cell with vacuum, 10 steps): 52 s on 16 vCPUs (AMD EPYC).", "r²SCAN single point, 4 runs: from 21 s (24 atoms, 30 k-points) to 2.4 min (72 atoms, 6 k-points, cell with vacuum) on 4 vCPUs (Intel Xeon), summing to 3.6 min.", "r²SCAN relaxation in a fixed cell, 6 runs (cell with vacuum): from 51 s (48 atoms, 8 k-points, 8 steps) to 3.8 min (72 atoms, 8 k-points, 16 steps) on 16 vCPUs, summing to 13 min.", "r²SCAN single point, 8 runs (cell with vacuum): from 12 s (48 atoms, 6 k-points) to 77 s (120 atoms, 6 k-points) on 16 vCPUs, summing to 4.2 min.", "r²SCAN single point (48 atoms, 3 k-points, cell with vacuum): 42 s on 4 vCPUs (Intel Xeon).", "r²SCAN single point with band energies, 3 runs (cell with vacuum): from 2.4 min (72 atoms, 10 k-points, bands at 22 k-points) to 2.6 min (120 atoms, 6 k-points, bands at 14 k-points) on 16 vCPUs (Intel Xeon), summing to 7.6 min.", "r²SCAN single point with band energies, 2 runs (24 atoms, bands at 1 k-point): 27 s (24 k-points) and 36 s (45 k-points) on 4 vCPUs (Intel Xeon).", "HSE06 single point with band energies (24 atoms, 45 k-points, bands at 1 k-point): 70 s on 16 vCPUs (AMD EPYC).", "HSE06 single point, 3 runs (cell with vacuum): from 55 s (48 atoms, 6 k-points) to 3.5 min (72 atoms, 4 k-points) on 16 vCPUs, summing to 5.8 min.", "Together these used 15 vCPU-hours.", "These runs were for 4 cuts of its faces together."]}}